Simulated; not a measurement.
{"formula": "AgCuMnF6", "space_group": "P4_2nm", "property": "relaxed structure and formation energy", "method": {"name": "r²SCAN+U (U = 1.7 eV on Mn)", "program": "dft", "known_error": "On oxides and halides with a U in our tests, it missed measured formation enthalpies by 0.03 eV per atom and volumes by 1% on average. Its competing phases and elements may have used any of our builds. Put on one zero, their energies agreed within 0.13 meV per atom in nine of ten, but about one magnetic run in fifty ended in another state."}, "notes": ["A learned potential took the relaxation's first steps, and DFT finished it. No distortion of lower symmetry was looked for, except any that an order of spins or orbitals brings, so the crystal may be unstable against one.", "The hull is built from a list of measured and predicted phases of these elements, in the same method. Most of those were relaxed by a learned potential and then loosely by DFT, which in a few left the potential's cell as it was.", "The energies of the metals with a U, and of O₂, F₂ and Cl₂, each have a shift that is fitted to measured formation enthalpies.", "In our tests on fluorides of Cr and Co, the method favoured the metal's higher valence by about 0.2 eV per metal atom, which bears on the energy above the hull.", "The states at the Fermi level are averaged over about 0.1 eV.", "A label such as F1 counts that element's sites, in the structure's order.", "The formation energy is relative to fcc Ag, fcc Cu, Mn's fitted energy and F₂'s fitted energy.", "Our list of phases has no other structure of this formula, so none was compared.", "r²SCAN+U can choose the wrong magnetic order, or give one to a crystal that really has none."], "caution": "Some of these results are doubtful; see the notes after them.", "structure": {"cell": {"a": 4.88, "c": 9.688}, "sites": [["Ag", "2a", 0, 0, 0], ["Cu", "2a", 0, 0, 0.3272], ["Mn", "2a", 0, 0, 0.6709], ["F", "4c", 0.179, 0.179, 0.5048], ["F", "4c", 0.2312, 0.2312, 0.1853], ["F", "4c", 0.2254, 0.2254, 0.8079]], "relaxed_in": "r²SCAN+U (U = 1.7 eV on Mn)", "before_relaxation": {"source": "a calculated one from the Alexandria database", "space_group": "P4_2nm", "cell": {"a": 4.933, "c": 9.907}, "sites": [["Ag", "2a", 0, 0, 0], ["Cu", "2a", 0, 0, 0.3309], ["Mn", "2a", 0, 0, 0.6702], ["F", "4c", 0.1789, 0.1789, 0.498], ["F", "4c", 0.2143, 0.2143, 0.1892], ["F", "4c", 0.2181, 0.2181, 0.8127]]}}, "values": {"formation_energy_eV_per_atom": -2.07, "energy_above_hull_meV_per_atom": 68, "band_gap_eV": 0.0, "states_at_fermi_level_per_eV_per_atom": 0.12, "unenhanced_sommerfeld_coefficient_mJ_per_K2_per_mol_of_atoms": 0.29, "density_g_per_cm3": 4.9, "volume_Å3_per_atom": 12.82, "magnetic_order": "ferrimagnetic", "kind_of_order_is_decided_in_this_method": false, "net_moment_μB_per_formula_unit": 3.0, "dimensions_of_bonding": 3, "is_polar": true, "nearest_neighbours_Å": {"Mn–F": 1.86, "Cu–F": 1.9, "Ag–F": 2.22}, "neighbours": {"Ag": "6 F (2 at 2.22, 2 at 2.40 and 2 at 2.43 Å) [AgF₆ octahedron, angles 80 to 98°]", "Cu": "6 F (2 at 1.90, 2 at 2.11 and 2 at 2.12 Å) [CuF₆ octahedron, uneven bonds, angles 71 to 98°]", "Mn": "6 F (2 at 1.86, 2 at 2.03 and 2 at 2.04 Å) [MnF₆ octahedron, angles 75 to 99°]", "F1": "1 Mn at 2.03 Å, 1 Cu at 2.12 Å and 1 Ag at 2.22 Å", "F2": "1 Mn at 1.86 Å, 1 Cu at 2.11 Å (Mn–F–Cu 144°) and 1 Ag at 2.40 Å", "F3": "1 Cu at 1.90 Å, 1 Mn at 2.04 Å (Cu–F–Mn 145°) and 1 Ag at 2.43 Å"}, "shortest_distances_of_other_pairs_Å": {"Ag–Cu": 3.17, "Ag–Mn": 3.19, "Cu–Mn": 3.33}, "lowest_mixture_of_other_formulas": [{"formula": "AgMnF4", "space_group": "P2_1/c", "share_of_atoms": 0.667, "formation_energy_eV_per_atom": -2.283, "structure_is_from": "our own calculations"}, {"formula": "CuF2", "space_group": "P2_1/c", "share_of_atoms": 0.333, "formation_energy_eV_per_atom": -1.847, "structure_is_from": "the Materials Project"}], "energy_above_that_mixture_meV_per_atom": 68}, "notes_on_the_results": {"notes": ["Through its 6 F, Ag shares edges with 1 Cu and 1 Mn, and corners with 4 Cu and 4 Mn. Through its 6 F, Cu shares edges with 1 Ag and 1 Mn, and corners with 4 Ag and 4 Mn. Through its 6 F, Mn shares edges with 1 Ag and 1 Cu, and corners with 4 Ag and 4 Cu.", "The magnetic order is undecided, since the lowest states are too close to rank with confidence.", "Occupations of the d shells' natural orbitals, out of 1 for each spin, with U = 1.7 eV on Mn: Mn, majority 1.00, 0.99 × 2, 0.97, 0.50 and minority 0.17, 0.11, 0.07, 0.06, 0.04.", "The electrons with a U may settle in several states, and this is the lowest that a search found in this cell.", "It has no gap, as the valence and conduction bands overlap, by at least 0.24 eV.", "The crystal comes out as a metal with its U, which suits insulators: a U favours moments, and an order of charges or orbitals that would open a gap can be missed."]}, "run_times": {"relaxation_and_ground_state": ["The learned potential PET-OMat, first guess at the structure, which DFT may not use (18 atoms): 14 s on 4 vCPUs (AMD EPYC).", "r²SCAN+U single point, 13 runs (spin-polarised): from 23 s (18 atoms, 32 k-points, light settings) to 1.7 min (36 atoms, 32 k-points, light settings) on 4 vCPUs (Intel Xeon), summing to 13 min.", "r²SCAN+U single point, 9 runs (spin-polarised): from 11 s (18 atoms, 192 k-points) to 96 s (36 atoms, 32 k-points, light settings) on 16 vCPUs, summing to 4.5 min.", "r²SCAN+U search for the lowest filling of the orbitals, 2 runs (18 atoms, 18 k-points, spin-polarised, light settings): 42 s to 1.9 min each on 4 vCPUs (Intel Xeon).", "r²SCAN+U relaxation, 3 runs (spin-polarised): from 48 s (18 atoms, 192 k-points, 7 steps) to 84 s (36 atoms, 98 k-points, 7 steps) on 16 vCPUs, summing to 3.2 min.", "r²SCAN+U single point with band energies, 4 runs (18 atoms, 384 k-points, spin-polarised): from 36 s (bands at 14 k-points) to 2.0 min (bands at 121 k-points) on 16 vCPUs (Intel Xeon), summing to 4.7 min.", "Together these used 4.3 vCPU-hours."]}}